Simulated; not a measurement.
{"formula": "Sc2MnSn2", "space_group": "C2/m", "property": "Mössbauer parameters", "of": {"nucleus": "119Sn"}, "method": {"name": "r²SCAN", "program": "dft", "known_error": "In our tests its isomer shifts missed 27 measured ones by 0.12 mm/s on average, and its splittings were typically a quarter off, and too large for tin(II)."}, "notes": ["The parameters are for atoms at rest. Velocities are for the γ ray of 23.87 keV. The splitting has the sign of eQVzz, for the excited level's tabulated quadrupole moment Q of −132 mb (Stone, IAEA, INDC(NDS)-0833, 2021). A site's number counts its element's sites in the structure's order.", "The hyperfine field rests on the calculated magnetic order, leaves out its orbital and dipolar parts, and isn't given as a value. At Sb in Pd₂MnSb it was 15% too large (Phys. Rev. C 13, OSTI 7362589).", "The isomer shift is against CaSnO₃ or SnO₂, from the density at the nucleus by a straight line that is fitted to the measured shifts of 27 sites. How well it ranks similar crystals hasn't been tested.", "Spin–orbit coupling is left out, which can move the gradients at and beside Sn. In our tests it moved some heavy elements' by next to nothing, and Bi's in Bi₂Se₃ by over half.", "The gradients are those of the magnetic state, whose order, uneven filling of the orbitals or slight distortion can give a site a gradient or an asymmetry that the structure's symmetry forbids.", "The remaining notes are on the crystal's structure and ground state.", "r²SCAN can give a metal moments that are too large, or that the real one lacks, and can choose the wrong order."], "values": {"sites": {"Sn1": {"isomer_shift_mm_per_s": 1.75, "quadrupole_splitting_mm_per_s": -1.16, "Vzz_1e21_V_per_m2": 13.4, "asymmetry": 0.53, "Vzz_axis": "at 59° to its shortest bond (to Mn)", "contact_hyperfine_field_T": null}, "Sn2": {"isomer_shift_mm_per_s": 1.82, "quadrupole_splitting_mm_per_s": -1.31, "Vzz_1e21_V_per_m2": 15.8, "asymmetry": 0.04, "Vzz_axis": "towards a neighbouring Sn", "contact_hyperfine_field_T": null}}, "mean_isomer_shift_mm_per_s": 1.79}, "structure": {"cell": {"a": 10.898, "b": 4.382, "c": 10.277, "beta": 116.11}, "sites": [["Sc", "4i", 0.0016, 0, 0.1707], ["Sc", "4i", 0.1766, 0, 0.6085], ["Mn", "4i", 0.2896, 0, 0.1571], ["Sn", "4i", 0.3532, 0, 0.9259], ["Sn", "4i", 0.4581, 0, 0.6152]], "relaxed_in": "r²SCAN", "starting_structure": "a guess, made by putting other elements into a known structure and scaling its cell"}, "ground_state": {"method": "r²SCAN", "program": "dft", "energy_above_hull_meV_per_atom": 60, "magnetic_order": "antiferromagnetic"}, "notes_on_the_results": {"notes": ["At Sn1 the calculation gives a contact hyperfine field of size 9.3 T.", "At Sn2 the calculation gives a contact hyperfine field of size 3.5 T.", "By Löwdin's projections, Sn1's valence shell holds 1.44 s and 3.45 p electrons, of which the p orbital along the axis of Vzz holds 1.02 electrons, and the two across it 1.22 each on average; Sn2's valence shell holds 1.44 s and 3.38 p electrons, of which the p orbital along the axis of Vzz holds 0.94 electrons, and the two across it 1.22 each on average. These counts move charge from anions to cations, so they compare only between sites with like neighbours, and to about 0.03 electron. In our tests such counts followed large changes of a gradient, but not always those of about 10%. In a few test crystals an s electron was worth about +3.6 mm/s of shift, and a p electron −0.4."]}, "run_times": {"this_property": ["r²SCAN single point with electric field gradients, 2 runs (10 atoms, spin-polarised): 2.4 min (960 k-points) and 4.8 min (1,920 k-points) on 16 vCPUs (AMD EPYC).", "r²SCAN single point (10 atoms, 480 k-points, spin-polarised): 99 s on 16 vCPUs (AMD EPYC).", "Together these used 2.4 vCPU-hours."]}}